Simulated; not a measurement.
{"formula": "Sc12Ni6Ge", "space_group": "Im-3", "property": "magnetic ground state among collinear orders", "method": {"name": "r²SCAN", "program": "dft", "known_error": "On metals with no moment on V to Ni or in an f shell in our tests, it told rightly whether a magnet has a net moment or is an antiferromagnet in 4 of 7, gave moments to 7 of 18 that have no magnetic order, and made weak magnets' moments several times too large."}, "notes": ["This is the lowest state found from eight collinear starts."], "caution": "Some of these results are doubtful; see the notes after them.", "structure": {"cell": {"a": 8.943}, "sites": [["Sc", "24g", 0, 0.1873, 0.297], ["Ni", "12e", 0.1323, 0, 0.5], ["Ge", "2a", 0, 0, 0]], "relaxed_in": "r²SCAN", "starting_structure": "a calculated one from the Alexandria database"}, "values": {"magnetic_order": "ferromagnetic", "kind_of_order_is_decided_in_this_method": false, "net_moment_μB_per_formula_unit": 0.84, "magnetisation_T": 0.027, "spin_polarisation_at_fermi_level_percent": -25}, "ground_state": {"method": "r²SCAN", "program": "dft", "energy_above_hull_meV_per_atom": 31}, "notes_on_the_results": {"notes": ["Its moments are too faint for the states to be ranked, so the kind of order isn't decided.", "The polarisation is averaged over about 0.1 eV, and is negative since it favours the minority spin.", "The moment lies between the atoms. DFT often gives a metal weak moments that the real one lacks, so this one's may not be real."]}}